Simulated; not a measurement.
{"formula": "CaMgRh2Ge2", "space_group": "P4mm", "property": "optical response and colour of a metal", "method": {"name": "r²SCAN", "program": "dft", "known_error": "In our tests on 21 metals, its reflectance near 633 nm missed the measured one by 4 percentage points in the median, but by 19 to 28 in copper, TiN and AuAl₂, and in an earlier test by 38 in VN."}, "notes": ["The spectrum is that of independent particles, without local fields or spin–orbit coupling. The free electrons' damping isn't calculated, but taken as 0.1 eV. The transitions between bands are smeared by 0.1 eV, and their lifetimes, which would smooth peaks and dips, are left out.", "A reflectance is a flat surface's at normal incidence, and the colour is that of its mirror reflection in daylight. They and ε are means over polarisations. The film is free-standing and has that mean ε, and the sunlight is AM1.5G. The sphere is far smaller than the wavelength, and a value for a range is a mean over photon energy. The dip is the lowest clear local minimum from 390 to 750 nm, and its place is only rough.", "The lowest plasmon is taken as the first energy at which ε₁ rises through zero with an ε₂ under 2, or under 5 if that zero is sharp. The strongest peak of energy loss can lie far higher. Over 8 eV ε₁ often grazes zero, so the plasmon can be many eV wide, and another zero could have counted. Its energy hasn't been tested against measurement."], "structure": {"cell": {"a": 4.096, "c": 6.724}, "sites": [["Ca", "1a", 0, 0, 0], ["Mg", "1b", 0.5, 0.5, 0.3557], ["Rh", "2c", 0.5, 0, 0.6535], ["Ge", "1a", 0, 0, 0.4419], ["Ge", "1b", 0.5, 0.5, 0.8627]], "relaxed_in": "r²SCAN", "starting_structure": "a calculated one from the Open Quantum Materials Database"}, "values": {"unscreened_plasma_energy_of_free_electrons_eV": 3.73, "least_unscreened_plasma_energy_over_polarisations_eV": 3.64, "polarisation_of_plasmon_and_onset": "none, as they are those of the mean ε", "lowest_plasmon_eV": 15.5, "interband_onset_eV": null, "reflectance_percent": {"450 nm": 45, "550 nm": 47, "633 nm": 48, "650 nm": 49}, "permittivity_at_633_nm": {"ε1": 3.1, "ε2": 16}, "dip_in_reflectance": {"wavelength_nm": 420, "reflectance_percent": 41}, "interband_ε2": {"0.5 eV": 25, "0.75 eV": 25, "1 eV": 25, "1.25 eV": 21, "1.5 eV": 18, "2 eV": 15, "3 eV": 11, "5 eV": 6.7}, "colour_CIELAB": {"L*": 74, "a*": 0, "b*": 3, "C*": 3}, "sunlight_absorbed_by_an_opaque_piece_percent": 49, "daylight_through_a_10_nm_film_percent": 29, "width_of_hyperbolic_range_eV": 0.0, "absorption_of_a_small_sphere_in_water_um2_per_um3": {"400 to 700 nm": 17, "700 to 1350 nm": 6.8}, "mean_interband_ε2_from_800_to_2500_nm": 23}, "ground_state": {"method": "r²SCAN", "program": "dft", "energy_above_hull_meV_per_atom": 71, "magnetic_order": "none"}, "notes_on_the_results": {"notes": ["The free electrons' plasma energy is 3.73 eV (3.8 across c and 3.6 along c). The mean ε₁ first rises through zero at 0.80 eV, but with an ε₂ of 28 that is too damped to count as a plasmon. The lowest zero that is sharp, or has little loss, is the plasmon at 15.50 eV.", "The mean ε₂ of the transitions between bands is already over 1 at 0.3 eV, the lowest energy that is looked at, so no onset is given. A clear window, in which it stays under 1 just above the plasmon, is looked for only where the plasmon lies under 5 eV.", "At 633 nm, by axis, ε is 6.1 + 18i across c and −3.0 + 11i along c. Depending on the polarisation, it reflects 47% across c and 51% along c, a contrast of 3 points by the unrounded values.", "The absorption of a small sphere of it in water has no strong, clear peak between 0.5 and 5 eV, but rises to 70 μm² per μm³ by 5 eV. The sphere's plasmon needs ε₁ near −3.5 and a small ε₂.", "From 3.18 eV to 5.11 eV, ε₁ is negative for one polarisation and positive for another, and that is the widest of several such stretches. But to count as hyperbolic it has to be larger in size than ε₂ in both, and no such range is 0.05 eV wide. Within that stretch it comes nearest at 3.59 eV, where ε is −4.8 + 11i across c and 3.7 + 8.6i along c."]}, "run_times": {"this_property": ["r²SCAN single point with independent-particle optics (6 atoms, 512 k-points, 91 bands, k·p interpolation between the k-points): 89 s on 4 vCPUs (Intel Xeon)."]}}